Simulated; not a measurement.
{"formula": "ZrIrIn", "space_group": "P-62m", "property": "plasma frequency and Fermi velocity", "method": {"name": "r²SCAN", "program": "The DFT code and BoltzTraP2 26.3.1", "known_error": "In our tests on 28 metals, its plasma frequencies missed the measured ones by 13% in the median and were mostly too high, most of all in the magnets Fe and FeSn, at 1.7 and 2.6 times the measured."}, "notes": ["BoltzTraP2 interpolated the bands from 12152 irreducible k-points. The sums over the Fermi surface are at 300 K, without spin–orbit coupling. The plasma frequency is Drude's, unscreened. All electrons are taken to have one mean free path λ, which isn't calculated. Correlations that make electrons heavier are left out.", "These are the figures of the magnetic order that is given, and can change much with that order."], "caution": "The crystal's structure or ground state is in some doubt; see the notes after the results.", "structure": {"cell": {"a": 7.683, "c": 3.324}, "sites": [["Zr", "3f", 0.3903, 0, 0], ["Ir", "1a", 0, 0, 0], ["Ir", "2d", "1/3", "2/3", 0.5], ["In", "3g", 0.7216, 0, 0.5]], "relaxed_in": "r²SCAN", "starting_structure": "a calculated one from the Open Quantum Materials Database"}, "values": {"plasma_frequency_eV": 1.87, "rms_fermi_velocity_1e5_m_per_s": 2.98, "resistivity_times_mean_free_path_1e-16_ohm_m2": 45.6, "lowest_plasma_frequency_eV": 1.8, "highest_plasma_frequency_eV": 1.99, "resistivity_times_mean_free_path_along_best_axis_1e-16_ohm_m2": 42.1, "resistivity_times_mean_free_path_along_worst_axis_1e-16_ohm_m2": 47.6, "spin_polarisation_of_current_percent": 15}, "ground_state": {"method": "r²SCAN", "program": "dft", "energy_above_hull_meV_per_atom": 4, "magnetic_order": "ferromagnetic", "kind_of_order_is_decided_in_this_method": false}, "notes_on_the_results": {"notes": ["The plasma frequency is 1.80 eV in the ab plane and 1.99 along c, with a root mean square of 1.87.", "The resistivity times λ is 47.6 × 10⁻¹⁶ Ω m² in the ab plane and 42.1 along c, with a harmonic mean of 45.6.", "The mean plasma frequency is 1.41 eV for the majority spin and 1.22 eV for the minority spin, which add in squares. In these sums the two spins have 0.17 and 0.11 states per eV and atom, with root-mean-square velocities of 2.88 and 3.14 × 10⁵ m/s. With one relaxation time, the current's spin polarisation is 15%, in favour of the majority spin.", "The remaining notes are on the crystal's structure and ground state.", "The magnetic order is undecided, since the lowest states are too close to rank with confidence. DFT often gives a metal weak moments that the real one lacks, so this one's may not be real.", "Spin–orbit coupling takes the ground state's density of states at the Fermi level from 0.29 to 0.22 per eV per atom."]}, "run_times": {"this_property": ["r²SCAN single point with band energies, 35 runs (9 atoms, 720 k-points, spin-polarised): from 26 s (bands at 56 k-points) to 73 s (bands at 760 k-points) on 16 vCPUs (AMD EPYC), summing to 33 min.", "BoltzTraP2, band interpolation and Boltzmann transport, 5 runs (9 atoms, 14 bands): from 4 s (56 irreducible k-points) to 36 s (1,708 irreducible k-points) on 4 vCPUs (AMD EPYC), summing to 63 s.", "BoltzTraP2, band interpolation and Boltzmann transport, 2 runs (9 atoms, 14 bands): 2.3 min (4,560 irreducible k-points) and 14 min (12,152 irreducible k-points) on 32 vCPUs.", "Together these used 18 vCPU-hours."]}}